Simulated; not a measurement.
{"formula": "K3Ce3ZrS8", "space_group": "R-3m", "property": "magnetic ground state among collinear orders", "method": {"name": "r²SCAN+rVV10", "program": "dft", "known_error": "On compounds of Ce, Yb and the actinides in our tests, it told rightly whether a magnet has a net moment or is an antiferromagnet in 29 of 41, and gave moments to 30 of 43 that have no magnetic order. Its competing phases and elements may have used any of our builds. Put on one zero, their energies agreed within 0.13 meV per atom in nine of ten, but about one magnetic run in fifty ended in another state."}, "notes": ["The moments are spins alone, and a site's is that within a sphere whose radius is about 0.4 of its atom's shortest bond.", "r²SCAN leaves the 4f electron of trivalent Ce at the Fermi level, which can make an insulator a metal. A partly filled 4f shell has several states in r²SCAN, and a calculation can end in one that is up to 0.1 eV per atom above the lowest.", "Beside the open 4f shell of trivalent Ce, Eu or Yb, the gap in r²SCAN+rVV10 usually opens at the 4f levels, and was 4 to 8 times too narrow in our tests on five oxides.", "The moment on Ce is the spin alone, without the orbital moment, which opposes the spin and is usually larger."], "caution": "Some of these results are doubtful; see the notes after them.", "values": {"magnetic_order": "ferrimagnetic", "kind_of_order_is_decided_in_this_method": false, "net_moment_μB_per_formula_unit": 1.0, "magnetisation_T": 0.027, "site_moments_μB": {"Ce": [0.99, -0.99]}, "list_of_orders": [{"order": "spins opposed in 2/3 of the Ce–Ce pairs at 4.11 Å, 1/3 at 7.11 Å and 1/3 at 7.72 Å", "energy_meV_per_magnetic_atom": -63}, {"order": "the ground state's order (spins opposed in 2/3 of the Ce–Ce pairs at 4.11 Å, 2/3 at 7.11 Å and 2/3 at 7.72 Å)", "energy_meV_per_magnetic_atom": -63}, {"order": "spins opposed in 2/3 of the Ce–Ce pairs at 4.11 Å, 2/3 at 7.11 Å and 1/3 at 7.72 Å", "energy_meV_per_magnetic_atom": -63}, {"order": "parallel spins", "energy_meV_per_magnetic_atom": 0}]}, "structure": {"cell": {"a": 8.213, "c": 22.044}, "sites": [["K", "9d", 0.5, 0, 0.5], ["Ce", "9e", 0.5, 0, 0], ["Zr", "3a", 0, 0, 0], ["S", "6c", 0, 0, 0.2629], ["S", "18h", 0.1528, 0.8472, 0.0655]], "relaxed_in": "r²SCAN+rVV10", "starting_structure": "a calculated one from the Alexandria database"}, "ground_state": {"method": "r²SCAN+rVV10", "program": "dft", "energy_above_hull_meV_per_atom": 24}, "notes_on_the_results": {"notes": ["By their coarse meshes of k-points, the list's energies can be several meV off.", "The magnetic order is undecided, since the lowest states are too close to rank with confidence. One of them has opposed spins and no net moment, and the values are for another. Spins are opposed in 2/3 of the Ce–Ce pairs at 4.11 Å.", "No state is clearly lower than this one, of those found from six collinear starts. The list's distances and energies, per Ce, are from rougher runs with fewer k-points, on the structure relaxed from parallel spins. With the full k-points, and relaxed only where that promised a gain, this state lies 63 meV per Ce below parallel spins. Relaxing this order promised next to no gain, so its structure is the one to which the parallel start relaxed. The list leaves out further states, from 0.0 up.", "In our runs on such 4f spins, the parallel order and the best opposed one mostly lie within a few meV, so a difference this large probably comes from another filling of the 4f orbitals. So the order is in doubt."]}}